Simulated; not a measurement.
{"formula": "Mg2NiGa", "space_group": "P6_3/mmc", "property": "orbital make-up of the electronic states", "method": {"name": "r²SCAN, with Löwdin's projections of the states", "program": "our DFT code", "known_error": "In our tests on 61 crystals, our DFT code and VASP agreed within 0.05 eV on a centre and 1 point on a share nine times in ten, but another choice of orbitals often changes a share by 10 to 60% of itself, and typically moves a centre by 0.1 eV, or by 0.3 for an early metal's d and 0.7 for a metal's p."}, "notes": ["Our DFT code projects the states on free atoms' orbitals, made orthogonal by Löwdin's method, and our own script averages over energy, so counts and shares are approximate.", "A shell's centre is the mean energy of the middle 80% of its filled states, over all its element's atoms, and its marks are the means around their 10% and 90% points. Its count includes its share of the bonds, so a formally empty shell has one too.", "Energies are from the Fermi level, and states are counted down to −12 eV, or −17 for Ga 4s and Ga 4p. A shell may have gaps between its marks, so its centre is a mean and needn't be a level. Weight in a distant band can pull a mark far out, and the centre too.", "Densities of states are of both spins, and are converged to about 5%, except beside narrow peaks and in dips. Those at the Fermi level are averaged over about 0.1 eV, so beside a steep edge they take in its tail.", "The rest of the states lies in shells that aren't named, such as most elements' outer s, or in no orbital, as between the atoms. Most metals' empty p shells aren't projected on, so their neighbours' counts and shares take in part of that weight."], "values": {"filled_shells": {"Ni 3d": {"electrons_per_atom": 9.0, "centre_eV": -1.75, "lower_mark_eV": -2.7, "upper_mark_eV": -1.0}, "Ga 4s": {"electrons_per_atom": 1.5, "centre_eV": -6.53, "lower_mark_eV": -8.4, "upper_mark_eV": -2.6}, "Ga 4p": {"electrons_per_atom": 3.2, "centre_eV": -2.71, "lower_mark_eV": -5.2, "upper_mark_eV": -0.4}}, "states_at_the_fermi_level_per_eV_per_atom": 0.3, "mean_states_per_eV_per_atom_in_ranges_from_the_fermi_level": {"−1.5 to 0 eV": 0.64, "−0.3 to 0 eV": 0.39, "0 to 0.3 eV": 0.24, "0 to 1.5 eV": 0.24}, "shares_at_the_fermi_level_percent": {"Ga 4p": 45, "Ni 3d": 25, "Ga 4s": 4, "the rest": 26}, "states_at_the_fermi_level_per_eV_per_atom_of_its_element": {"Ni 3d": 0.3, "Ga 4s": 0.042, "Ga 4p": 0.53}}, "structure": {"cell": {"a": 4.203, "c": 8.63}, "sites": [["Mg", "4f", "1/3", "2/3", 0.5859], ["Ni", "2c", "1/3", "2/3", 0.25], ["Ga", "2b", 0, 0, 0.25]], "relaxed_in": "r²SCAN", "starting_structure": "a calculated one from the Alexandria database"}, "ground_state": {"method": "r²SCAN", "program": "our DFT code", "energy_above_hull_meV_per_atom": 30, "magnetic_order": "none"}, "notes_on_the_results": {"notes": ["Within 1.5 eV of the Fermi level the density of states, per eV and atom and averaged over about 0.1 eV, is highest (2.05) at the lower end of that range. Within 1.5 eV of the Fermi level it is lowest (0.18) at +0.60 eV."]}, "run_times": {"this_property": ["Our DFT code, r²SCAN single point with density of states (8 atoms, 400 k-points, 2,592-point k-mesh for the density of states): 23 s on 4 vCPUs (AMD EPYC)."]}}